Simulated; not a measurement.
{"formula": "Ba3U2NpO9", "space_group": "P-3m1", "property": "magnetic ground state among collinear orders", "method": {"name": "r²SCAN+U (U = 1 eV on uranium and 1 eV on Np)", "program": "dft", "known_error": "Our tests don't give its error for the magnetic order of a compound of Np or Pu, and it can choose the wrong order, or give one to a crystal that really has none."}, "notes": ["The moments are spins alone, and a site's is that within a sphere whose radius is about 0.4 of its atom's shortest bond.", "A label such as O1 counts that element's sites, in the structure's order.", "The values with spin–orbit coupling rest on a further run, with no atom moved and the spins started along c. All the others leave it out. A small change in an actinide's spin doesn't show that the coupling matters little.", "The moments on uranium and neptunium are the spins alone, without the orbital moment, which opposes the spin and is usually as large or larger. The real moments on uranium and neptunium, and their order, may be quite different, or they may vanish.", "The ground state's two gaps alone don't show whether spin–orbit coupling has inverted the bands.", "In our tests on UO₂, CeO₂ and CeF₃, the gap in r²SCAN+U was about 1 to 3 eV too narrow (against the measured gaps in Chen and Kaltsoyannis, J. Phys. Chem. C 126, 11426, 2022; Lukens et al., Chemical Science, 2023; and Itoh et al., Journal of Luminescence, 2009).", "With spin–orbit coupling a gap in r²SCAN+U is usually too narrow, unless the bands are inverted, so it needn't be nearer the real one than the gap without."], "caution": "Some of these results are doubtful; see the notes after them.", "values": {"magnetic_order": "ferromagnetic", "kind_of_order_is_decided_in_this_method": true, "net_moment_μB_per_formula_unit": 7.0, "magnetisation_T": 0.31, "site_moments_μB": {"U": 1.63, "Np": 2.59, "O1": -0.03}, "with_spin_orbit": {"sizes_of_spin_moments_μB": {"U": 1.55, "Np": 2.46}, "net_spin_moment_μB_per_formula_unit": 6.69}, "without_it_on_the_same_k_points": {"sizes_of_spin_moments_μB": {"U": 1.63, "Np": 2.59}, "net_spin_moment_μB_per_formula_unit": 7.0}, "list_of_orders": [{"order": "parallel spins", "energy_meV_per_magnetic_atom": 0}, {"order": "spins opposed in 1/3 of the Np–U pairs at 4.46 Å and 1/3 of the U–U pairs at 4.47 Å", "energy_meV_per_magnetic_atom": 1.2}, {"order": "Np opposed to U (spins opposed in all of the Np–U pairs at 4.46 Å and none of the U–U pairs at 4.47 Å)", "energy_meV_per_magnetic_atom": 1.3}, {"order": "spins opposed in all of the Np–U pairs at 4.46 Å and all of the U–U pairs at 4.47 Å", "energy_meV_per_magnetic_atom": 3.1}]}, "structure": {"cell": {"a": 6.291, "c": 7.761}, "sites": [["Ba", "1a", 0, 0, 0], ["Ba", "2d", "1/3", "2/3", 0.3359], ["U", "2d", "1/3", "2/3", 0.8325], ["Np", "1b", 0, 0, 0.5], ["O", "3e", 0.5, 0, 0], ["O", "6i", 0.167, 0.833, 0.6646]], "relaxed_in": "r²SCAN+U (U = 1 eV on uranium and 1 eV on Np)", "starting_structure": "a calculated one from the Alexandria database"}, "ground_state": {"method": "r²SCAN+U", "program": "dft", "energy_above_hull_meV_per_atom": 49}, "notes_on_the_results": {"notes": ["By their coarse meshes of k-points, the list's energies can be several meV off.", "The pairs that O bridges at over 140° are Np–O–U at 4.46 Å (179°); and U–O–U at 4.47 Å (180°).", "This is the lowest state found from ten collinear starts. The list's distances and energies, per U or Np atom, are from rougher runs with fewer k-points, on the structure relaxed from parallel spins. With the full k-points, and relaxed only where that promised a gain, the best other state lies 1.2 meV per U or Np atom higher. The gap depends on the magnetic order: on the k-points of the final runs in r²SCAN+U, an order with opposed spins at +1.2 meV per U or Np atom has a gap about 0.3 eV wider than the given order's. The list leaves out further states, from +1.5 up.", "The electrons with a U may settle in several states, and this is the lowest that a search found in this cell."]}}